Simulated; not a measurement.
{"formula": "Cu2HfTe2Se", "space_group": "C2/m", "property": "refractive index and optical absorption", "method": {"name": "r²SCAN by independent particles, moved to HSE06's gap, without excitons, local fields, phonons or spin–orbit coupling", "program": "dft", "known_error": "In our tests on 54 crystals with direct gaps over 1.2 eV, it missed the refractive index measured below the gap by 3% on average, while Abbe numbers were about a quarter too high, and absorption near the edge was often only half the measured."}, "notes": ["If p, d or f levels of Te form a band edge, spin–orbit coupling mixes them, which can brighten a weak or forbidden transition, though not one that parity forbids, and can shrink the spread between polarisations.", "The onsets share the error of HSE06's gap. In our tests on nine compounds of Cu with an early transition metal, HSE06 was usually too wide, by 0.3 eV on average, and in two such oxides of Ag it was within 0.25.", "Coordinates of k are in the reciprocal axes of the conventional cell.", "The remaining notes are on the crystal's structure and ground state.", "r²SCAN puts Cu's and Ag's filled d levels too high, so such a compound's gap is typically 0.6 to 1.1 eV too narrow, and can close."], "caution": "Some of these results are doubtful; see the notes after them.", "structure": {"cell": {"a": 19.885, "b": 4.021, "c": 7.238, "beta": 98.39}, "sites": [["Cu", "4i", 0.0451, 0, 0.1569], ["Cu", "4i", 0.287, 0, 0.5761], ["Hf", "4i", 0.3579, 0, 0.9488], ["Te", "4i", 0.2498, 0, 0.2166], ["Te", "4i", 0.419, 0, 0.6294], ["Se", "4i", 0.083, 0, 0.854]], "relaxed_in": "r²SCAN", "starting_structure": "a calculated one from the Open Quantum Materials Database"}, "values": {"refractive_index_at_long_wavelengths": 3.32, "electronic_permittivity": 11.0, "refractive_index_at_589_nm": 3.82, "refractive_index_at_589_nm_by_polarisation": {"at 26° from a": 3.61, "along b": 3.75, "at 17° from c": 4.08}, "birefringence_at_long_wavelengths": 0.305, "birefringence_at_589_nm": 0.473, "abbe_number": null, "onset_of_direct_absorption_at_1_per_μm_eV": 1.1, "onset_above_band_gap_eV": 0.21, "onset_of_direct_absorption_at_10_per_μm_eV": 1.85, "direct_absorption_at_589_nm_per_μm": 15, "efficiency_of_an_ideal_solar_cell_0.5_μm_thick_by_direct_absorption_percent": 24.2}, "ground_state": {"method": "r²SCAN", "program": "dft", "energy_above_hull_meV_per_atom": 14, "magnetic_order": "none"}, "notes_on_the_results": {"notes": ["Every transition is moved up by 0.43 eV, which makes the least direct gap 1.09 eV, as in HSE06. The band gap in HSE06 is 0.89 eV, and without phonons nothing is absorbed between the two.", "The transition across r²SCAN's least direct gap, at a point near k = (0.11, 0, 0.17), is weak: its Kane energy 2|p|²/m is 0.36 eV, as a mean over polarisations. The first transition at that point whose mean Kane energy is 1 eV or more lies 1.20 eV higher.", "Some polarisation reaches 1 per μm at 1.09 eV, and at 1.49 eV all of them do, a spread of 0.40 eV. The first polarisation lies along b and the last along c, 90° apart.", "Up to 8 eV, the mean ε₂, smoothed, has peaks of 12 at 2.9 eV and 9.2 at 4.7 eV.", "Light of 589 nm lies above the direct gap, so the index there is the real part of a complex one, which we haven't tested and which can change fast with the wavelength. The mean index rises by 0.0676 from 656 to 486 nm, for an Abbe number of 41.7, which doesn't count, since the crystal absorbs at or near those wavelengths.", "Sunlight (AM1.5G) offers 52.1 mA/cm² above the band gap of 0.89 eV, of which a film 500 nm thick on a mirror, with no reflection at its front, absorbs 44.0 by direct transitions. With only the radiative loss of a perfect absorber with that gap, a film's efficiency would be 24.2%.", "Spin–orbit coupling, which is left out, narrows the least direct gap by 0.08 eV, and may move the onsets by as much."]}, "run_times": {"this_property": ["HSE06 single point with band energies (12 atoms, 64 k-points, bands at 5 k-points): 64 s on 16 vCPUs (AMD EPYC).", "HSE06 single point (12 atoms, 64 k-points): 3.6 min on 16 vCPUs (AMD EPYC).", "r²SCAN single point with independent-particle optics, 2 runs (12 atoms, 135 k-points): 50 s (1 k-point for the optics, 29 empty bands) and 35 min (63 empty bands) on 4 vCPUs (AMD EPYC).", "Together these used 3.7 vCPU-hours."]}}